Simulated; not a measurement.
{"property": "capture of carriers at a defect's level", "host": "crystalline InGaZnO₄, with Ga and Zn ordered in rows", "formula": "InGaZnO4", "space_group": "P2/m", "defect": "Re on a site of Ga", "symbol": "Re_Ga", "level": "(+4/+3)", "series": ["Capture at the levels of Re_Ga in crystalline InGaZnO₄, with Ga and Zn ordered in rows", "Capture at the (+4/+3) level of Re_Ga in crystalline InGaZnO₄, with Ga and Zn ordered in rows, alone and with a neighbouring defect", "Capture at the (+4/+3) level of defects on a site of Ga in crystalline InGaZnO₄, with Ga and Zn ordered in rows", "Capture at the (+4/+3) level of Re on a cation's site, in several hosts"], "method": "Every value is calculated by DFT, and not measured, in our plane-wave PAW DFT code. Each is under its method's name: the screened hybrid HSE06; DD-r²SCAN, which is r²SCAN with a share of 1/ε∞ = 0.247 of unscreened exact exchange; the middle-range hybrid HISS; or plain r²SCAN, whose gap is too narrow. The cell has 168 sites, on r²SCAN's lattice, with one mean-value k-point and smooth cutoffs centred on 510 eV (HSE06 and HISS) and 540 eV (DD-r²SCAN and r²SCAN). Each charge's start came from a search of many sites, shapes and spins in r²SCAN and HSE06. HSE06 relaxed those starts. To find two states that a downhill path joins, one charge's structure is then given the other charge and relaxed. Each method relaxed both states at those spins, and followed each along the line through the minima, with closed shells kept unpolarised. Lower electronic states were searched for at both minima's structures, and not at the other points. The points take a looser SCF tolerance than the default, which moved a test's energy by under 0.2 meV. Where the carrier leaves its orbital on the defect, the difference of the two curves is extended as a straight line. Levels have Kumagai and Oba's correction (Phys. Rev. B 89, 195205), and count from that method's own band edges. The ions beyond the cell are added, as a second vibration that a point charge displaces, to the relaxation energies, Huang–Rhys factors, light, barriers and cross-sections. Cross-sections follow Alkauskas, Yan and Van de Walle (Phys. Rev. B 90, 075202), on each method's anharmonic curves. All take HSE06's electron–phonon coupling with the bands within 26 meV of the edge, uncorrected for the cell's charge, and a point charge's Sommerfeld factor at HSE06's harmonic mean mass. That analysis is by our own code. There is no spin–orbit coupling, dispersion term, vibrational entropy or narrowing of the gap by vibrations.", "lab_check": {"result": "This kind missed most of the marks that were set before it was compared with measurements. Only its levels passed. The figures are HSE06's, mostly for Si, Ge and GaN, and no gate oxide or silicon nitride was checked.", "levels": "Passed in HSE06 and DD-r²SCAN, and missed in the other two. 55 of 57 were found, and missed by 0.13 eV on average (10% of the gap), and by up to 0.67. DD-r²SCAN's missed by 0.13, HISS's by 0.18 and r²SCAN's by 0.28. Differences within a host missed by 0.14 eV, which is 90% of their mean size, though those over 0.2 eV had the right sign in 93% of pairs. The only three in oxides (Ga₂O₃ and ZnO) were all about 0.4 eV too shallow (34 to 71% of their depth). HSE06's gaps of GaN and AlN are 8% too narrow, and the other hybrids' 5 to 16% too wide. Oxides' gaps may be further off.", "relaxation_energies": "Missed. 20 were too large by 0.17 eV on average (53% of the measured mean), as an offset and not a factor, and the other hybrids' were larger still. In GaN about 0.07 eV of that comes from how the measured ones are defined. Changes within a host were good to 28%, and those over 0.1 eV had the right sign in 96% of pairs. Ten phonon energies were 37% too low, largely as they leave out the ions beyond the cell.", "light": "Missed. All 16 energies were too low, by 0.45 eV on average (17%; DD-r²SCAN's missed by 12% and HISS's by 11%) and by up to 1.3 in ZnO, though changes over 0.2 eV within a host all had the right sign. Ten widths in GaN were within 11% on average, but their order was unreliable.", "cross_sections": "Missed badly. 30 of 44 got a value. The 16 that release under three times their relaxation energy were off by a median factor of 10, and by up to 10⁵. The other 14 were off by a median factor of about 6,000, and by up to 10¹⁰ or more, nearly all too low, as were all 7 at attractive centres.", "barriers": "Missed. The cross-sections' own had a value for only 11, which missed by 0.02 eV on average, or as much as their size. Of the 16 classical barriers on the curves, 8 were under 0.1 eV, and the rest were 0.12 to 2.3 eV. So a high barrier or a small cross-section here doesn't show that the real capture is slow."}, "known_error": "A random sample, of 69 levels of 25 defects, was repeated in HSE06 in a cell about twice as large, at one k-point. In gaps over 2 eV the levels moved by 0.3% of the gap on average, the relaxation energies by 1.5% of their mean and the barriers by 5% of theirs. In narrower gaps those were 1.3%, 7% and 27%, the last mostly in a few cases. Cross-sections typically moved under twofold, but at worst by over 10⁵ (in Ge). By the later, fuller set of those repeats, about one in nine distances between the minima, and one in seven Huang–Rhys factors, moved by 10% or more. Searching 26 crossings in all coordinates changed their barriers by about 20% of their mean, and lowered 5 by over 0.1 eV. In a small cell, VASP's HSE06 repeated 172 sums of the two relaxation energies to 0.3% of their mean in the wider gaps, and to 0.5% in the narrower. In one more it ended in another electronic state, and was 55% higher. A barrier that rests on an extended curve is rough. Searching 47 defects again, with three times the random moves, found a state that was over 0.1 eV lower at 5 of their 154 stable charges (3%), all in oxides.", "definitions": "Q is the mass-weighted distance along the straight line from the higher charge's minimum (x = 0) to the lower's (x = 1). A charge's relaxation energy is its energy at the other's structure above its own minimum. Its phonon energy is from the cell's curvature along Q about that minimum, and its Huang–Rhys factor counts the phonons in its relaxation. A barrier on the curves is the least classical energy at which the two states meet, with the carrier at its band's edge. Tunnelling or a crossing off the line can make a real activation energy far lower, and a repulsive centre's field adds to it. Marcus's is (released − λ)²/4λ, for the mean relaxation energy λ, where the two are within twofold. A capture is inverted if it releases more than the final charge's relaxation energy. Light's energies are vertical ones, between the level and that band's edge. They're given where they lie in the gap and both charges keep the carrier on the defect, and don't show that it glows. A width is at half height, for a Gaussian. It takes one vibration along the line for all those in the cell, and so is narrower than they would give wherever soft and stiff ones both take part. A cross-section is for direct capture by many phonons alone, into one final structure, and is the coefficient over √(3kT/m), with the density-of-states mass. It leaves out capture through excited or hydrogen-like states, other vibrations, Auger capture and light, so a real one can be far larger. The carrier is taken to be in its band, though many oxides trap holes by themselves. A host's atom between the sites, with an empty site beside it, has sometimes just swung aside by about 1 Å, with its bonds whole. A small v is a vacancy.", "notes_with_values_in_HSE06_unless_they_name_another_method": ["Some of these results are doubtful; see the notes after them."], "band_gap_eV": {"HSE06": 3.02, "DD-r²SCAN": 4.08, "HISS": 4.04, "r²SCAN": 1.79}, "level_above_valence_band_eV": {"HSE06": 0.55, "DD-r²SCAN": 1.03, "HISS": 0.9, "r²SCAN": -0.17}, "distance_between_the_minima_u½Å": {"HSE06": 2.6, "DD-r²SCAN": 4.77, "HISS": 4.37, "r²SCAN": 2.39}, "longest_move_of_an_atom_Å": {"HSE06": 0.12, "DD-r²SCAN": 0.42, "HISS": 0.37, "r²SCAN": 0.1}, "part_of_each_relaxation_energy_from_ions_beyond_the_cell_eV": 0.26, "states": [{"charge": 4, "net_spin_μB": 0, "structure_in_HSE06": "One Re lies on a 5-fold site of Ga, with 5 O at 1.73 to 2.07 Å.", "relaxation_energy_eV": {"HSE06": 0.93, "DD-r²SCAN": 1.0, "HISS": 1.06, "r²SCAN": 0.76}, "phonon_energy_meV": {"HSE06": 29, "DD-r²SCAN": 18, "HISS": 19, "r²SCAN": 28}, "Huang_Rhys_factor": {"HSE06": 27.0, "DD-r²SCAN": 44.0, "HISS": 45.0, "r²SCAN": 21.0}}, {"charge": 3, "net_spin_μB": 1, "structure_in_HSE06": "One Re lies on a 5-fold site of Ga, with 5 O at 1.77 to 2.08 Å.", "relaxation_energy_eV": {"HSE06": 1.01, "DD-r²SCAN": 1.11, "HISS": 1.17, "r²SCAN": 0.86}, "phonon_energy_meV": {"HSE06": 31, "DD-r²SCAN": 21, "HISS": 23, "r²SCAN": 30}, "Huang_Rhys_factor": {"HSE06": 28.0, "DD-r²SCAN": 44.0, "HISS": 44.0, "r²SCAN": 24.0}}], "electron_capture": {"reaction": "Re_Ga(+4) + e⁻ → Re_Ga(+3)", "centre": "attractive", "energy_released_eV": {"HSE06": 2.46, "DD-r²SCAN": 3.05, "HISS": 3.14, "r²SCAN": 1.96}, "barrier_rests_on_an_extended_curve_in": "HSE06, DD-r²SCAN, HISS and r²SCAN", "Marcus's_barrier_eV": {"HSE06": 0.58, "DD-r²SCAN": 0.94, "HISS": 0.92, "r²SCAN": 0.41}, "emitted_light_eV": {"HSE06": 1.46, "DD-r²SCAN": 1.93, "HISS": 1.97, "r²SCAN": 1.1}, "its_width_at_0_K_eV": {"HSE06": 0.47, "r²SCAN": 0.44}, "absorbed_light_that_frees_the_carrier_eV": {"DD-r²SCAN": 4.05}, "doubts_on_the_cross_section": "An attractive centre often captures much faster through its hydrogen-like states.", "direct_multiphonon_cross_section_at_300_K_cm²": {"HSE06": 1.2e-20, "r²SCAN": 8.6e-19}, "in_HSE06": {"coupling_eV_per_u½Å": 0.0047, "coupling_taken_at": "Re_Ga(+3)", "Sommerfeld_factor_at_300_K": 27.0, "coefficient_at_300_K_cm³_per_s": 2.9e-13, "cross_section_cm²": {"150 K": 1.1e-21, "450 K": 1.2e-19}, "its_activation_energy_near_300_K_eV": 0.13}}, "hole_capture": {"reaction": "Re_Ga(+3) + h⁺ → Re_Ga(+4)", "centre": "repulsive", "energy_released_eV": {"HSE06": 0.55, "DD-r²SCAN": 1.03, "HISS": 0.9, "r²SCAN": -0.17}, "barrier_on_the_curves_eV": {"HSE06": 0.04, "DD-r²SCAN": 0.0, "HISS": 0.01}, "Marcus's_barrier_eV": {"HSE06": 0.04, "DD-r²SCAN": 0.0, "HISS": 0.01, "r²SCAN": 0.29}, "absorbed_light_that_frees_the_carrier_eV": {"HSE06": 1.56, "DD-r²SCAN": 2.15, "HISS": 2.07, "r²SCAN": 0.69}, "doubts_on_the_cross_section": "The coupling is that of one of several orbitals of nearly the same energy, so the carrier's own may differ. A point charge overstates the repulsion of so heavy or weakly screened a carrier.", "direct_multiphonon_cross_section_at_300_K_cm²": {"HSE06": "under 1e-24", "r²SCAN": "under 1e-24"}, "in_HSE06": {"coupling_eV_per_u½Å": 0.0013, "coupling_taken_at": "Re_Ga(+4)", "Sommerfeld_factor_at_300_K": 6.7e-09}}, "agreement_between_methods": {"the_level_lies": {"in the gap's lower half": "HSE06, DD-r²SCAN and HISS", "outside the gap": "r²SCAN"}, "the_lower_barrier_on_the_curves_is": {"the hole's": "HSE06, DD-r²SCAN, HISS and r²SCAN"}, "the_electron's_capture_is": {"inverted": "HSE06, DD-r²SCAN, HISS and r²SCAN"}, "the_hole's_capture_is": {"not inverted": "HSE06, HISS and r²SCAN", "inverted": "DD-r²SCAN"}, "range_of_λ_among_the_hybrids_as_percent_of_its_mean": 14}, "atoms_in_HSE06": {"orbital_that_takes_the_carrier": "By Löwdin's projections at x = 0.5 and one k-point, which can make like atoms differ, it has 54% on Re1 (mostly d), 13% on O1 (mostly p), 11% on O4 (mostly p) and 6% on O2 (mostly p), and 1% on the half of the atoms that is furthest from the defect.", "bonds_and_near_distances_that_change_most_Å_from_+4_to_+3": ["O4–In2 2.570 → 2.386", "O2–Ga2 2.185 → 2.057", "O6–Ga3 2.321 → 2.207", "O3–Ga1 2.176 → 2.080", "O4–In1 2.425 → 2.332", "O4–Re1 1.769 → 1.859"], "columns": "atom | place at x = 0, in Å from the defect's middle | move to x = 1, in Å | moments at x = 0 and 1, in μB | Bader charges likewise", "nearest_atoms": ["Re1 | 0.00 0.00 0.00 | -0.03 -0.03 -0.03 | 0.00 0.68 | 3.10 2.83", "O1 | 1.49 0.88 -0.09 | 0.01 0.02 -0.06 | 0.00 0.11 | -1.00 -1.10", "O2 | -1.50 0.89 -0.19 | -0.01 0.08 0.02 | 0.00 0.05 | -1.04 -1.12", "O3 | 0.02 -1.75 -0.18 | 0.05 -0.05 0.04 | 0.00 0.01 | -1.04 -1.10", "O4 | -0.06 -0.04 1.77 | 0.04 0.04 0.07 | 0.00 0.07 | -1.05 -1.17", "O5 | 0.08 0.04 -2.06 | -0.03 -0.02 -0.04 | 0.00 0.01 | -1.30 -1.29", "Ga1 | 1.81 -2.98 -0.02 | -0.02 0.02 0.01 | 0.00 0.00 | 1.99 1.99", "Ga2 | -1.67 3.06 -0.04 | 0.01 -0.05 0.01 | 0.00 0.00 | 1.99 2.00", "In1 | -1.75 0.99 3.17 | 0.04 -0.01 -0.06 | 0.00 0.01 | 1.99 1.99", "In2 | 1.78 1.03 3.21 | -0.05 -0.03 -0.11 | 0.00 0.01 | 1.98 1.99", "O6 | 1.74 1.01 6.26 | -0.01 -0.01 0.09 | 0.00 0.00 | -1.34 -1.33", "Ga3 | 1.70 0.98 8.58 | 0.01 0.00 -0.03 | 0.00 0.00 | 1.99 2.00"]}, "curves_in_HSE06": {"columns": "x | Q in u½Å | the cell's energy in eV above its own minimum, of Re_Ga(+4) | of Re_Ga(+3). Brackets mark a point that the curve leaves out, as one charge's electrons are changing their state there or before it, and a dash one that wasn't obtained.", "points": ["-1.90 | -4.93 | 2.604 | –", "-1.40 | -3.64 | 1.404 | –", "-0.93 | -2.40 | 0.604 | –", "-0.45 | -1.18 | 0.143 | (1.393)", "0.00 | 0.00 | 0.000 | 0.745", "0.25 | 0.65 | 0.043 | 0.422", "0.50 | 1.30 | 0.170 | 0.188", "0.75 | 1.95 | 0.380 | 0.047", "1.00 | 2.60 | 0.670 | 0.000", "1.43 | 3.71 | 1.351 | 0.142", "1.88 | 4.88 | 2.272 | 0.605", "2.34 | 6.06 | (3.296) | 1.407", "2.80 | 7.28 | – | 2.610"]}, "host_crystal": {"primitive_cell_Å": ["6.6346 0.0248 0.0275", "-1.6479 2.8543 0.0000", "1.6985 0.9806 8.6074"], "supercell_matrix": [[-2, -3, 1], [0, 3, -1], [-1, -3, -1]], "nearest_image_Å": 13.2, "means_over_directions_in_r²SCAN": {"optical_permittivity": 4.05, "static_permittivity": 11.9, "mean_longitudinal_optical_phonon_meV": 70}, "masses_of_one_band_and_valley_in_HSE06": {"electron": {"density_of_states": 0.25, "harmonic_mean": 0.25}, "hole": {"density_of_states": 2.1, "harmonic_mean": 1.7}}}, "notes_on_the_results": {"notes_with_values_in_HSE06_unless_they_name_another_method": ["In DD-r²SCAN and HISS the charge correction of Re_Ga(+4) is large or fits poorly, so the level is less sure.", "In DD-r²SCAN and HISS an atom ended over 0.25 Å from its start, so the values are for another structure than HSE06's.", "In DD-r²SCAN and HISS the carrier changes its orbital on the defect between the minima. The curves keep to one orbital, so barriers beyond that change are less sure.", "In r²SCAN the level lies outside the gap, so one of the two charges would give up its carrier to a band."]}, "run_times": ["HSE06 relaxation and search for lower electronic states in our DFT code, 3 runs (168 atoms): 27 to 94 s each on one H200.", "HSE06 in our DFT code: both charges' relaxations, the points of both curves, and the searches for lower electronic states (168 atoms): 294 s on one H200.", "HSE06 relaxation of the perfect supercell, and band edges in the primitive cell, in our DFT code (168 atoms): 20 s on one H200.", "HSE06 electron–phonon couplings with the band edges in our DFT code (168 atoms): 164 s on one H200.", "DD-r²SCAN in our DFT code: both charges' relaxations, the points of both curves, and the searches for lower electronic states (168 atoms): 407 s on one H200.", "DD-r²SCAN relaxation of the perfect supercell, and band edges in the primitive cell, in our DFT code (168 atoms): 27 s on one H200.", "HISS in our DFT code: both charges' relaxations, the points of both curves, and the searches for lower electronic states (168 atoms): 410 s on one H200.", "HISS relaxation of the perfect supercell, and band edges in the primitive cell, in our DFT code (168 atoms): 41 s on one H200.", "r²SCAN in our DFT code: both charges' relaxations, the points of both curves, and the searches for lower electronic states (168 atoms): 1,795 s on 32 vCPUs (AMD EPYC).", "r²SCAN relaxation of the perfect supercell, and band edges in the primitive cell, in our DFT code (168 atoms): 18 s on 32 vCPUs (AMD EPYC)."]}